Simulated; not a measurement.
{"fragment": "Cl", "formula": "Cl", "covered_by": "F*, 21 in the cell, or 13.7 a nm²", "face": "NbSi₂(10-12)", "about": "Part of a network of reactions for the thermal atomic layer deposition of NbSi2 on itself. The slab was cut from the crystal at rev-vdW-DF2's lattice (a = 4.810, c = 6.607 Å), and is 7.6 Å thick, with its lowest 52% of atoms held and Si outermost. In rev-vdW-DF2 it had the lowest surface energy, by only 1 to 3%, of 24 endings of 6 low-index faces that aren't polar, each in its smallest cell, at chemical potentials midway between those of the film's equilibria with its two neighbouring solids. In rev-vdW-DF2's tests of this slab with Cl, CO and an adatom, a finer k-mesh than the energies' moved an energy of adsorption by up to 0.006 eV (0.5%), a wider cell (where the site was the same) by 0.01 eV (1.0%), and more held layers by 0.03 eV (2.5%), where the percentages are of those energies' mean size.", "method": "Plane-wave PAW DFT in our DFT code. rev-vdW-DF2 made the structures and vibrations, from starts that learned potentials proposed, and r²SCAN+rVV10, optB88-vdW and RPBE are single points on those structures. optB88-vdW is close kin to rev-vdW-DF2, so their agreement shows little. RPBE has no dispersion, so it binds large fragments too weakly, to the slab and to each other. A star marks what is adsorbed. Energies are electronic, with no zero-point energy unless they say so. PET-MAD ran with D3 dispersion. The slab is Nb27Si60, with its lowest 45 atoms held, in a cell of 1.53 nm² by 22.5 Å, with a dipole correction. Its k-mesh is 2×2 shifted for structures and 3×3 shifted for energies, which are extrapolated from a Gaussian smearing of 0.2 eV. Each energy had a search for lower electronic states. rev-vdW-DF2's also tested for a magnet, and the other methods have spin only where it found one. In a bond or a structure the slab's atoms are marked (s) and the layer's (l), and z is from the slab's highest atom under the layer alone. Atoms count as bonded within 1.22 times the sum of their covalent radii plus 0.1 Å, and hollows of different stacking aren't told apart. Wavenumbers are with the slab held still, so by the reduced mass the stretch of a bond to one of its atoms is too low, by up to about half where that atom is much the lighter. The layer is held still too, so the stretch of a heavy atom's bond to one of its light atoms can be several times too low. The layer's copies are spectators, and whatever the equation names is added to them. Every structure has that same count, which stay whole on the slab but are arranged anew, and its energy is taken against the layer alone, as its own search arranged it, which needn't be the lowest way. What is added can squeeze the spectators into the rest of a small cell, which can cost more than on a wide face at this coverage. Only a metal atom that is added, bare or in a complex, may bond to spectators, and not if one of its ligands is their like. Any other bond to one counts as another species, and so as another step. Whether such a layer would form, or last at a process's temperature, isn't tested here.", "the_layer_alone_in_rev-vdW-DF2": {"copies_by_their_bonds": {"F to 1 Nb and 1 Si": 10, "F to 1 Si": 10, "F to 2 Nb": 1}, "it_rebuilds_the_face": "It moves atoms of the slab by up to about 1.6 Å."}, "known_errors": ["Against 9 binding energies of H, O and small molecules on Ru, Rh and Ir, derived from measurements, the mean absolute error was 0.33 eV (29% of the mean size) in rev-vdW-DF2, 0.49 (43%) in r²SCAN+rVV10, 0.33 (29%) in optB88-vdW and 0.29 (25%) in RPBE. In rev-vdW-DF2, all of them were too strong. RPBE's error is mostly that of NH₃ and two alkanes, which it binds too weakly or not at all. In rev-vdW-DF2, 7 differences between them of over 0.2 eV (0.61 on average) were 25% off, and 100% had the right sign. So rev-vdW-DF2 missed our pass mark (0.2 eV and 25%, with differences under 50% off and 85% right in sign). Trends between faces are barely tested. No measured case had a halogen, a precursor or a large ligand, or was on Mo or a compound.", "That check is of clean faces. Among spectators only two values were checked, water's binding among O on Ru and CO's barrier to burning among O on Rh (with 0.44 of a layer, against the measured 0.5), and the mean absolute error was 0.18 eV (20% of the mean size) in rev-vdW-DF2, 0.33 (37%) in r²SCAN+rVV10, 0.18 (21%) in optB88-vdW and 0.27 (30%) in RPBE. These are too few for a pass.", "A lower arrangement may exist. A fragment that is no step's reactant has seldom had such a start.", "Of 161 random states and tops on covered faces, a search twice as long from another seed found one lower by over 0.1 eV for 29 (18%), by 1.12 eV at most, and only a higher one for 25. It found one for 1 of the 2 that had none.", "In 14 random cases with no spin in the narrower cells, VASP's r²SCAN+rVV10 gave the saddles' heights over their two ends within 0.008 eV of this program's on average (1.0% of their mean size), and 0.04 eV at worst."], "search": "The learned potential PET-MAD relaxed 118 starts, and then 64 changes to the lowest. Some were set aside, as one of the slab's atoms left its site (6 starts). Another learned potential relaxed the lowest again. DFT relaxed 5 of the proposed structures.", "reaction": "Cl(g) → Cl*", "its_energy_eV": {"covered": {"rev-vdW-DF2": -3.17, "r²SCAN+rVV10": -3.43, "optB88-vdW": -3.21, "RPBE": -2.36, "range": "1.07 eV, 35% of their mean size (0.26 eV without RPBE)", "signs": "agree"}, "clean": {"rev-vdW-DF2": -3.73, "r²SCAN+rVV10": -3.81, "optB88-vdW": -3.67, "RPBE": -3.22}}, "rise_from_the_clean_face_eV": {"rev-vdW-DF2": 0.55, "r²SCAN+rVV10": 0.38, "optB88-vdW": 0.46, "RPBE": 0.86, "range": "0.48 eV, 85% of their mean size (0.17 eV without RPBE)", "signs": "agree"}, "in_rev-vdW-DF2": {"bonded": "Cl to 1 Si", "bonded_on_the_clean_face": "Cl to 1 Nb and 1 Si", "bonds_to_the_slab_Å": {"Cl1–Si(s)": [2.17]}, "bader_charge_e": -0.68, "work_function_eV": {"the_layer_alone": 6.45, "with_it": 6.34}, "to_the_nearest_spectators_Å": ["Cl1–F(l) 2.89", "Cl1–F(l) 2.91", "Cl1–F(l) 3.10"], "structure_Å": "Cl1 0.00 0.00 0.42; Si(s) 0.81 -0.52 -1.53; F(l) 1.13 2.61 -0.06; F(l) -2.62 -1.15 -0.13; F(l) 2.53 -1.77 0.70"}, "notes_on_the_results": {"doubts": ["Cl*, with the layer, moves an atom of the slab by about 1.55 Å, so it doesn't simply lie on the face as that was cut."]}, "run_times": ["a search for a fragment's layers with the learned potential PET-MAD (123 atoms): 4,929 s on 16 vCPUs (AMD EPYC).", "anneals by molecular dynamics, and relaxations with a learned potential, and not DFT (108 atoms): 101 s on one shared H100.", "relaxations with a learned potential, and not DFT, 2 runs (108 to 109 atoms): 1 to 3 s each on one shared H100.", "rev-vdW-DF2 relaxation of a slab in our DFT code, 10 runs (108 to 109 atoms): 98 to 392 s each on 16 vCPUs (AMD EPYC, Intel Xeon).", "rev-vdW-DF2 single point on a slab in our DFT code, with a search for lower electronic states, 4 runs (108 to 109 atoms): 41 to 416 s each on 16 vCPUs (AMD EPYC, Intel Xeon).", "a search for a fragment's poses with the learned potential PET-MAD (88 atoms): 86 s on 16 vCPUs (AMD EPYC).", "a search for a fragment's poses among spectators with the learned potential PET-MAD (109 atoms): 1,364 s on 16 vCPUs (Intel Xeon).", "r²SCAN+rVV10 single point on a slab in our DFT code, with a search for lower electronic states, 2 runs (108 to 109 atoms): 122 to 302 s each on 16 vCPUs (AMD EPYC, Intel Xeon).", "optB88-vdW single point on a slab in our DFT code, with a search for lower electronic states, 2 runs (108 to 109 atoms): 42 to 77 s each on 16 vCPUs (AMD EPYC, Intel Xeon).", "RPBE single point on a slab in our DFT code, with a search for lower electronic states, 2 runs (108 to 109 atoms): 35 to 59 s each on 16 vCPUs (AMD EPYC, Intel Xeon).", "rev-vdW-DF2 force constants of an adsorbate by finite differences in our DFT code (109 atoms): 177 s on 16 vCPUs (Intel Xeon)."]}